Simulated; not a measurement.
{"material": "amorphous SiO₂/largely crystalline HfO₂ with an oxide layer of 75% Ho and 25% Nb", "family": "dipole layers between amorphous silica and largely crystalline hafnia", "design": {"dopant": "Nb", "codopant": "Ho", "share": 75}, "added_cations_1e14_per_cm2": {"Ho": 5.44, "Nb": 1.81}, "method": "Learned potentials made this structure. NEP89 quenched the two films, and PET-MAD relaxed them, and then, with every mass set to 25 u, melted the middle of the stack at 5000 K, held it at 3200 K for 4.5 ps, cooled it to 1400 K in 9 ps and then to 100 K, and relaxed it. r²SCAN in our DFT code at 500 eV (PAW, Γ point, dipole correction) then relaxed it for up to 12 steps, towards 0.12 eV/Å. Atoms tagged 0 stayed where the potentials put them, and those tagged 2 moved as one body. The undoped stacks' and crystalline oxides' values were calculated beforehand in our DFT code, with the same PAW files. A threshold shift is the vacuum step of a blank, which is the same stack with a layer of HfO₂, less this stack's. The learned potential is poor for open 4f shells, so it melted Y in place of Ho, and only the DFT relaxation tells the two apart. There Ho is trivalent, with its 4f electrons held in the core, so their levels are left out of the gap.", "check_against_measurements": "This method missed its check: for six elements, differences between mean shifts were 0.32 V off, where 0.25 was allowed and predicting no change gives 0.44. That supports a large change's direction, and not its size. The other quantities are unchecked. No measured shift was compared for Ho. No measured shift was compared for Nb.", "limits": "There is no silicon channel, gate metal or fixed charge, and the layer was put at the interface by hand. The potentials have no explicit long-range electrostatics. PET-MAD's energies favour large dipoles more than r²SCAN's do, so it probably exaggerates differences between layers. The slab's free faces can set its gap. The melt's height is fixed by an assumed volume for each oxide, which the added thickness mostly repeats.", "note": "This is one small glass. Its step scatters from glass to glass by 0.6 to 1.2 V, depending on the layer, so only the mean of many is a prediction. A state's shares are as our DFT code divides it among the atoms, and another division would give other shares.", "caution": "Some of these results are doubtful; see the notes after them.", "zero_of_the_shifts": "The blank only adds HfO₂ to HfO₂, which should shift nothing, yet its vacuum step lies 0.26 ± 0.05 V from that of the stack with no layer, for an unknown cause. So the zero of these shifts is unsure by about that much, and those from the blank were mostly more negative than the measured ones.", "threshold_shift_of_all_cells_V": {"mean": -0.393, "standard_error": 0.077, "cells": 127, "mean_from_the_stack_with_no_layer": -0.137}, "r2SCAN": {"vacuum_step_hafnia_less_silica_eV": -2.563, "slab_gap_eV": 3.426, "highest_filled_state_shares": {"O": 0.95, "Si": 0.02, "Hf": 0.0, "Ho": 0.02, "Nb": 0.0}, "lowest_empty_state_shares": {"O": 0.34, "Si": 0.01, "Hf": 0.03, "Ho": 0.02, "Nb": 0.6}, "threshold_shift_V": 1.287, "largest_force_left_eV_per_angstrom": 0.699, "dopants": {"Ho": {"effective_coordination_number": 4.82, "oxygen_bond_angstrom": 2.208, "share_of_its_oxygens_on_Si": 0.5, "share_of_its_oxygens_on_Hf": 0.27}, "Nb": {"effective_coordination_number": 5.01, "oxygen_bond_angstrom": 1.944, "share_of_its_oxygens_on_Si": 0.2, "share_of_its_oxygens_on_Hf": 0.4}}, "Si_O_Si_bridges": 43, "oxygens_on_one_Si": 10, "O_O_bonds": 0}, "structure_from_the_learned_potentials": {"cell_angstrom": [10.5, 10.5, 29.0], "elements": "O O O O O O Si O Si Si Si O O O O O Si Si Si O O O O O O Si Si Si O O O Si O O O O Si O O O O Si O O O O Si Si O O Si Si O O Si O O O O O Si Si Si Si O O O Si O O O Si O O Hf O O Hf Hf Hf O O O Hf O O O O Hf O O O Hf O O Hf O O O O Hf O Hf O O Hf O O O O O O Hf Hf Hf O Hf Hf O O O Hf Hf O Hf O O O Hf O Hf O O O O O O O O Hf Hf O O Hf Ho O O O O O O O Ho O O Nb O O O Ho O Ho Ho Ho O Nb", "tags": "0100011001001011101011011001110111101000011011110111000011000001101010102222111211211221221221212221112212222111221111111222111212112121212222111111111111111111111111", "positions_angstrom": [[2.609, 7.785, 8.083], [6.134, 6.206, 11.398], [5.663, 5.964, 8.3], [4.306, 8.141, 6.135], [8.296, 1.01, 5.972], [9.033, 9.137, 14.121], [8.973, 3.506, 11.13], [8.242, 5.737, 7.295], [5.286, 4.387, 8.234], [9.438, 7.78, 13.337], [10.488, 8.053, 6.249], [6.395, 3.799, 7.224], [3.779, 5.295, 11.208], [2.153, 3.563, 5.515], [5.467, 3.96, 9.797], [1.224, 9.771, 9.292], [1.612, 7.411, 11.797], [8.825, 5.439, 5.809], [1.273, 8.198, 8.9], [3.838, 4.085, 7.572], [4.674, 1.008, 10.163], [1.56, 5.797, 12.302], [0.274, 1.742, 5.805], [8.301, 4.948, 11.399], [7.88, 2.301, 10.92], [6.728, 1.001, 6.302], [0.624, 3.317, 6.049], [2.336, 4.606, 11.412], [7.831, 6.9, 9.56], [9.609, 0.313, 10.57], [6.477, 1.127, 7.93], [5.682, 0.309, 9.132], [0.482, 8.098, 12.781], [6.998, 10.373, 10.054], [5.662, 3.754, 12.383], [6.797, 8.0, 7.319], [0.65, 3.416, 9.183], [1.538, 8.068, 5.731], [9.853, 0.628, 7.999], [2.889, 5.972, 6.06], [6.051, 10.086, 5.878], [8.335, 0.105, 14.053], [1.06, 1.872, 9.532], [4.785, 4.361, 5.155], [7.02, 0.044, 15.043], [1.662, 4.412, 9.954], [5.312, 4.834, 11.186], [0.189, 0.51, 9.373], [9.567, 6.902, 5.511], [9.647, 3.677, 9.664], [8.059, 0.68, 10.977], [7.723, 6.42, 11.105], [9.976, 4.324, 5.479], [4.895, 9.647, 8.199], [7.15, 6.618, 8.112], [6.222, 2.207, 5.318], [2.073, 3.972, 14.687], [1.134, 7.352, 10.259], [7.487, 4.775, 5.046], [0.604, 3.731, 7.603], [3.409, 4.463, 6.038], [5.507, 8.925, 6.881], [6.265, 3.812, 5.604], [6.011, 3.877, 14.047], [8.428, 7.502, 12.081], [0.049, 7.833, 7.901], [10.029, 3.186, 12.275], [2.859, 7.511, 6.499], [4.767, 0.065, 13.657], [9.984, 9.557, 5.9], [7.818, 0.283, 12.527], [9.77, 0.587, 6.392], [8.843, 3.444, 21.94], [1.85, 8.695, 21.947], [7.093, 10.109, 22.426], [3.593, 1.049, 23.954], [10.485, 4.546, 20.131], [3.434, 0.424, 18.072], [1.919, 2.93, 19.901], [5.345, 2.196, 23.528], [0.064, 7.319, 20.011], [5.394, 4.472, 18.415], [3.598, 8.74, 23.905], [0.063, 0.488, 18.684], [3.669, 7.257, 19.98], [1.846, 5.973, 22.138], [7.096, 6.3, 23.95], [1.949, 4.206, 18.395], [7.094, 4.859, 22.424], [1.845, 3.445, 21.943], [0.275, 5.008, 16.573], [5.348, 3.442, 21.941], [3.594, 10.108, 22.429], [6.982, 7.292, 20.014], [8.844, 8.693, 21.944], [7.035, 5.8, 18.658], [0.096, 6.3, 23.952], [5.343, 0.722, 22.14], [7.095, 1.05, 23.95], [8.972, 1.748, 18.082], [0.04, 5.771, 18.449], [5.356, 9.952, 18.4], [8.844, 2.197, 23.525], [3.596, 3.491, 23.899], [5.328, 6.957, 17.936], [1.847, 7.444, 23.53], [1.845, 0.723, 22.139], [0.094, 1.051, 23.952], [3.597, 6.298, 23.95], [3.824, 1.95, 19.567], [6.21, 1.478, 17.025], [1.823, 6.815, 18.339], [0.095, 10.11, 22.428], [3.595, 4.859, 22.424], [8.816, 8.345, 19.819], [8.854, 9.724, 18.303], [5.358, 3.186, 19.899], [3.568, 5.686, 18.616], [1.702, 1.622, 18.333], [1.758, 9.666, 18.201], [7.032, 2.015, 19.804], [5.346, 7.445, 23.526], [1.845, 2.196, 23.528], [0.094, 8.741, 23.903], [5.283, 8.528, 19.816], [8.783, 6.87, 18.276], [3.517, 9.794, 20.199], [8.845, 0.72, 22.137], [1.86, 8.35, 19.791], [5.343, 8.694, 21.941], [7.191, 0.481, 18.478], [7.117, 9.815, 20.277], [5.346, 5.971, 22.135], [3.332, 5.232, 16.627], [7.092, 8.742, 23.9], [7.16, 4.572, 20.314], [7.095, 3.493, 23.902], [2.728, 7.51, 15.003], [0.092, 3.492, 23.899], [0.095, 4.86, 22.425], [8.846, 7.445, 23.529], [8.846, 5.972, 22.138], [0.103, 9.813, 20.295], [8.843, 3.165, 19.769], [2.914, 9.398, 13.86], [3.984, 10.2, 16.142], [7.46, 3.567, 14.663], [0.62, 2.391, 16.012], [9.629, 6.557, 14.333], [0.034, 1.987, 20.12], [3.58, 4.455, 20.326], [5.488, 5.306, 14.538], [0.852, 2.256, 13.607], [9.326, 1.269, 14.571], [8.54, 4.342, 18.125], [5.311, 0.874, 15.353], [2.502, 3.203, 12.152], [2.955, 8.183, 12.104], [2.209, 0.737, 13.079], [8.965, 3.044, 16.1], [3.502, 2.132, 16.652], [1.152, 6.023, 14.762], [4.555, 6.712, 15.72], [4.096, 1.649, 12.157], [5.055, 2.542, 14.399], [2.141, 3.418, 16.474]]}, "structure_after_r2SCAN": {"cell_angstrom": [10.5, 10.5, 29.0], "elements": "O O O O O O Si O Si Si Si O O O O O Si Si Si O O O O O O Si Si Si O O O Si O O O O Si O O O O Si O O O O Si Si O O Si Si O O Si O O O O O Si Si Si Si O O O Si O O O Si O O Hf O O Hf Hf Hf O O O Hf O O O O Hf O O O Hf O O Hf O O O O Hf O Hf O O Hf O O O O O O Hf Hf Hf O Hf Hf O O O Hf Hf O Hf O O O Hf O Hf O O O O O O O O Hf Hf O O Hf Ho O O O O O O O Ho O O Nb O O O Ho O Ho Ho Ho O Nb", "tags": "0100011001001011101011011001110111101000011011110111000011000001101010102222111211211221221221212221112212222111221111111222111212112121212222111111111111111111111111", "positions_angstrom": [[2.609, 7.785, 8.083], [6.039, 6.06, 11.399], [5.663, 5.964, 8.3], [4.306, 8.141, 6.135], [8.296, 1.01, 5.972], [8.734, 8.759, 14.15], [8.85, 3.302, 11.029], [8.242, 5.737, 7.295], [5.286, 4.387, 8.234], [9.399, 7.49, 13.353], [10.488, 8.053, 6.249], [6.395, 3.799, 7.224], [3.698, 5.069, 11.229], [2.153, 3.563, 5.515], [5.453, 3.878, 9.755], [1.198, 9.701, 9.344], [1.516, 7.175, 11.764], [8.825, 5.439, 5.809], [1.266, 8.137, 8.91], [3.838, 4.085, 7.572], [4.788, 0.92, 10.185], [1.455, 5.551, 12.248], [0.274, 1.742, 5.805], [8.104, 4.703, 11.257], [7.79, 2.048, 11.026], [6.728, 1.001, 6.302], [0.624, 3.317, 6.049], [2.25, 4.369, 11.328], [7.793, 6.831, 9.588], [9.604, 0.209, 10.633], [6.477, 1.127, 7.93], [5.734, 0.248, 9.092], [0.406, 7.938, 12.75], [7.066, 10.186, 9.888], [5.631, 3.506, 12.274], [6.797, 8.0, 7.319], [0.533, 3.315, 9.148], [1.538, 8.068, 5.731], [9.853, 0.628, 7.999], [2.889, 5.972, 6.06], [6.051, 10.086, 5.878], [8.109, -0.264, 13.894], [1.015, 1.798, 9.553], [4.785, 4.361, 5.155], [6.994, 0.043, 15.14], [1.479, 4.366, 9.918], [5.249, 4.666, 11.167], [0.156, 0.429, 9.38], [9.567, 6.902, 5.511], [9.469, 3.405, 9.53], [7.994, 0.438, 10.961], [7.629, 6.224, 11.074], [9.976, 4.324, 5.479], [4.895, 9.647, 8.199], [7.15, 6.618, 8.112], [6.222, 2.207, 5.318], [1.846, 3.375, 14.176], [1.066, 7.229, 10.223], [7.487, 4.775, 5.046], [0.604, 3.731, 7.603], [3.409, 4.463, 6.038], [5.507, 8.925, 6.881], [6.265, 3.812, 5.604], [6.055, 3.51, 13.898], [8.414, 7.178, 12.101], [0.049, 7.833, 7.901], [9.989, 3.104, 12.105], [2.859, 7.511, 6.499], [4.696, -0.297, 13.635], [9.984, 9.557, 5.9], [7.518, -0.18, 12.392], [9.77, 0.587, 6.392], [8.718, 2.113, 21.387], [1.725, 7.364, 21.394], [6.968, 8.778, 21.872], [3.468, -0.282, 23.401], [10.415, 3.25, 19.647], [3.371, -0.806, 17.847], [1.781, 1.737, 19.328], [5.22, 0.865, 22.975], [-0.099, 6.044, 19.558], [5.257, 3.301, 17.846], [3.474, 7.409, 23.352], [-0.037, -0.73, 18.125], [3.495, 6.014, 19.525], [1.721, 4.642, 21.584], [6.971, 4.969, 23.396], [1.806, 3.097, 17.856], [6.97, 3.528, 21.871], [1.721, 2.114, 21.39], [0.112, 3.986, 16.094], [5.223, 2.111, 21.388], [3.469, 8.777, 21.875], [6.902, 6.0, 19.559], [8.72, 7.362, 21.39], [6.927, 4.561, 18.16], [-0.029, 4.969, 23.398], [5.218, -0.609, 21.586], [6.97, -0.281, 23.397], [8.843, 0.576, 17.53], [-0.11, 4.575, 18.042], [5.352, 8.513, 17.752], [8.719, 0.866, 22.972], [3.471, 2.16, 23.346], [5.196, 5.798, 17.617], [1.722, 6.113, 22.976], [1.72, -0.608, 21.586], [-0.031, -0.28, 23.399], [3.472, 4.967, 23.397], [3.601, 0.698, 19.27], [5.464, 0.579, 17.406], [1.644, 5.645, 17.862], [-0.03, 8.779, 21.875], [3.47, 3.528, 21.87], [8.692, 7.128, 19.262], [8.743, 8.535, 17.772], [5.28, 1.834, 19.186], [3.46, 4.51, 18.144], [1.649, 0.406, 17.763], [1.652, 8.447, 17.736], [7.016, 0.698, 19.434], [5.221, 6.114, 22.972], [1.72, 0.865, 22.974], [-0.031, 7.41, 23.35], [5.198, 7.19, 19.265], [8.646, 5.688, 17.762], [3.469, 8.536, 19.62], [8.72, -0.611, 21.584], [1.69, 7.106, 19.268], [5.218, 7.363, 21.387], [7.038, -0.752, 18.01], [6.992, 8.55, 19.71], [5.221, 4.64, 21.582], [3.163, 4.501, 16.124], [6.968, 7.411, 23.347], [7.001, 3.26, 19.743], [6.97, 2.162, 23.348], [2.587, 6.987, 14.788], [-0.033, 2.161, 23.345], [-0.03, 3.529, 21.872], [8.721, 6.114, 22.975], [8.721, 4.641, 21.584], [-0.032, 8.537, 19.734], [8.736, 1.865, 19.26], [2.769, 9.018, 13.806], [3.788, 9.507, 15.849], [7.487, 3.161, 14.517], [0.657, 1.438, 15.432], [9.685, 6.283, 14.337], [-0.066, 0.7, 19.571], [3.474, 3.18, 19.756], [5.561, 4.93, 14.438], [0.719, 1.738, 13.049], [9.243, 0.852, 13.993], [8.52, 3.187, 17.706], [5.018, 0.514, 15.267], [2.45, 2.87, 11.845], [2.909, 7.853, 12.071], [2.27, 0.333, 12.79], [9.029, 2.274, 15.676], [3.478, 1.534, 15.998], [1.094, 5.45, 14.587], [4.382, 6.171, 15.537], [4.065, 1.399, 12.09], [5.113, 2.169, 14.22], [1.99, 2.647, 15.867]]}, "notes_on_the_results": {"known_limit": "Where our DFT code holds a lanthanide's 4f shell in the core, it uses pslibrary's PAW files with an added f projector. That projector was set by agreement with VASP, so a repeat in VASP isn't wholly independent. "}, "run_times": ["melt and quench of 2 cells with the learned potential PET-MAD, 64 runs (166 atoms): 2,017 to 4,886 s each on 4 vCPUs (AMD EPYC, Intel Xeon).", "r²SCAN relaxation in our DFT code, 128 runs (166 atoms): 128 to 1,450 s each on 16 vCPUs (AMD EPYC, Intel Xeon).", "HSE06 single point in our DFT code, 4 runs (166 atoms): 413 to 630 s each on 16 vCPUs (AMD EPYC)."]}